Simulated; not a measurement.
{"formula": "C20H44Li2N4", "space_group": "P-1", "property": "refractive index and optical absorption", "method": {"name": "r²SCAN+rVV10 by independent particles, moved to HSE06's gap, without excitons, local fields, phonons or spin–orbit coupling", "program": "dft", "known_error": "In our tests on 54 crystals with direct gaps over 1.2 eV, it missed the refractive index measured below the gap by 3% on average, while Abbe numbers were about a quarter too high, and absorption near the edge was often only half the measured."}, "notes": ["Local fields would lower the index and the absorption most for light polarised perpendicular to its chains.", "Coordinates of k are in the reciprocal axes of the conventional cell.", "The remaining notes are on the crystal's structure and ground state.", "The gap in r²SCAN+rVV10 is typically 20 to 30% too narrow, by our tests."], "values": {"refractive_index_at_long_wavelengths": 1.62, "electronic_permittivity": 2.61, "refractive_index_at_589_nm": 1.64, "refractive_index_at_589_nm_by_polarisation": {"at 44° from b": 1.62, "at 10° from a": 1.63, "at 40° from c": 1.65}, "birefringence_at_long_wavelengths": 0.026, "birefringence_at_589_nm": 0.032, "abbe_number": 46, "onset_of_direct_absorption_at_1_per_μm_eV": 4.43, "onset_above_band_gap_eV": 0.09, "onset_of_direct_absorption_at_10_per_μm_eV": 6.93, "direct_absorption_at_589_nm_per_μm": 0, "efficiency_of_an_ideal_solar_cell_0.5_μm_thick_by_direct_absorption_percent": 0.0}, "structure": {"cell": {"a": 7.674, "b": 8.805, "c": 9.04, "alpha": 108.26, "beta": 111.68, "gamma": 91.66}, "sites": [["Li", "2i", 0.0519, 0.3752, 0.0087], ["C", "2i", 0.0004, 0.4388, 0.6948], ["C", "2i", 0.043, 0.2803, 0.5921], ["C", "2i", 0.0923, 0.0109, 0.9886], ["C", "2i", 0.1399, 0.8369, 0.5296], ["C", "2i", 0.1853, 0.5558, 0.8068], ["C", "2i", 0.2572, 0.2382, 0.2498], ["C", "2i", 0.2627, 0.8544, 0.4348], ["C", "2i", 0.2862, 0.6871, 0.3296], ["C", "2i", 0.3513, 0.191, 0.0186], ["C", "2i", 0.4223, 0.709, 0.2486], ["N", "2i", 0.1058, 0.5856, 0.2078], ["N", "2i", 0.1878, 0.1803, 0.0639], ["H", "2i", 0.0647, 0.9706, 0.8536], ["H", "2i", 0.0854, 0.5089, 0.4011], ["H", "2i", 0.1257, 0.3059, 0.5241], ["H", "2i", 0.1324, 0.2267, 0.6822], ["H", "2i", 0.1105, 0.9549, 0.5938], ["H", "2i", 0.1389, 0.2401, 0.2889], ["H", "2i", 0.1625, 0.6755, 0.8745], ["H", "2i", 0.1884, 0.9346, 0.0448], ["H", "2i", 0.1958, 0.9189, 0.3473], ["H", "2i", 0.2186, 0.7887, 0.6291], ["H", "2i", 0.2614, 0.5736, 0.7309], ["H", "2i", 0.2784, 0.5091, 0.9014], ["H", "2i", 0.3062, 0.1407, 0.8811], ["H", "2i", 0.3332, 0.362, 0.3018], ["H", "2i", 0.3532, 0.1608, 0.3032], ["H", "2i", 0.359, 0.6293, 0.425], ["H", "2i", 0.3651, 0.7728, 0.1592], ["H", "2i", 0.4018, 0.9268, 0.5244], ["H", "2i", 0.4165, 0.3176, 0.0637], ["H", "2i", 0.4494, 0.5925, 0.1792], ["H", "2i", 0.4605, 0.1249, 0.077], ["H", "2i", 0.4412, 0.2201, 0.6548]], "relaxed_in": "r²SCAN+rVV10", "starting_structure": "a measured one from the Crystallography Open Database"}, "ground_state": {"method": "r²SCAN+rVV10", "program": "dft", "energy_above_hull_meV_per_atom": 102, "magnetic_order": "none"}, "notes_on_the_results": {"notes": ["Every transition is moved up by 0.95 eV, which makes the least direct gap 4.42 eV, as in HSE06. The band gap in HSE06 is 4.34 eV, and without phonons nothing is absorbed between the two.", "The transition across r²SCAN+rVV10's least direct gap, at a point near k = (0.17, −0.28, 0.14), is weak: its Kane energy 2|p|²/m is 0.10 eV, as a mean over polarisations. No transition at that point up to 3.0 eV higher has a mean Kane energy of 1 eV.", "Some polarisation reaches 1 per μm at 4.42 eV, and at 4.93 eV all of them do, a spread of 0.51 eV. The first polarisation lies nearly perpendicular to the ab plane and the last at 23° from a, 68° apart.", "Up to 11 eV, the mean ε₂, smoothed, has peaks of 0.47 at 5.0 eV and 0.67 at 7.1 eV.", "The onsets share the error of HSE06's gap. In our tests on crystals other than halides to which it gave 4 to 6 eV, HSE06 missed 14 measured band gaps by 0.4 eV on average, nearly always too narrow, and 28 edges of absorption by as much, either way.", "The remaining notes are on the crystal's structure and ground state.", "Its volume ends 6% smaller than in the measured structure from which it began. The calculation leaves out thermal and zero-point expansion."]}, "run_times": {"this_property": ["HSE06 single point with band energies (70 atoms, 12 k-points, bands at 9 k-points): 52 s on 16 vCPUs (AMD EPYC).", "r²SCAN+rVV10 single point with independent-particle optics, 2 runs (70 atoms, 36 k-points): 29 s (1 k-point for the optics, 92 empty bands) and 5.5 min (146 empty bands) on 16 vCPUs (AMD EPYC).", "Together these used 1.8 vCPU-hours."]}}